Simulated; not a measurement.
{"formula": "Sr3Fe2IrO9", "space_group": "C2/m", "property": "refractive index and optical absorption", "method": {"name": "r²SCAN+U by independent particles, moved to HSE06's gap, without excitons, local fields, phonons or spin–orbit coupling", "program": "dft", "known_error": "We have no test on magnets, and in our tests on 54 other crystals with direct gaps over 1.2 eV, it missed the refractive index measured below the gap by 3% on average."}, "notes": ["Spin–orbit coupling, which is left out, may change the gap and this spectrum.", "The onsets share the error of HSE06's gap. In our tests on 44 magnetic insulators of 3d metals, HSE06 missed the measured gap, mostly an edge of absorption, by 0.7 eV on average, and was usually too wide.", "The remaining notes are on the crystal's structure and ground state.", "The ground state's band edges weren't searched for again with spin–orbit coupling, so its gap with that may be too wide. The ground state's two gaps alone don't show whether spin–orbit coupling has inverted the bands.", "The magnetic orders were compared without spin–orbit coupling, which is strong on Ir, and can change which is lowest.", "r²SCAN+U can choose the wrong magnetic order, or give one to a crystal that really has none."], "caution": "Some of these results are doubtful; see the notes after them.", "values": {"refractive_index_at_long_wavelengths": 2.68, "electronic_permittivity": 7.18, "refractive_index_at_589_nm": 2.47, "refractive_index_at_589_nm_by_polarisation": {"at 10° from a": 2.14, "at 28° from c": 2.12, "along b": 3.07}, "birefringence_at_long_wavelengths": 0.139, "birefringence_at_589_nm": 0.948, "abbe_number": null, "onset_of_direct_absorption_at_1_per_μm_eV": 1.09, "onset_above_band_gap_eV": 0.01, "onset_of_direct_absorption_at_10_per_μm_eV": 1.87, "direct_absorption_at_589_nm_per_μm": 28, "efficiency_of_an_ideal_solar_cell_0.5_μm_thick_by_direct_absorption_percent": 30.7}, "structure": {"cell": {"a": 17.503, "b": 7.949, "c": 5.532, "beta": 108.12}, "sites": [["Sr", "4g", 0, 0.2383, 0], ["Sr", "8j", 0.1602, 0.2441, 0.6584], ["Fe", "2c", 0, 0, 0.5], ["Fe", "2d", 0, 0.5, 0.5], ["Fe", "4i", 0.1636, 0, 0.1606], ["Ir", "4i", 0.3314, 0, 0.8341], ["O", "4h", 0, 0.256, 0.5], ["O", "4i", 0.077, 0, 0.301], ["O", "4i", 0.0944, 0, 0.8212], ["O", "4i", 0.239, 0, 0.5379], ["O", "4i", 0.2667, 0, 0.0593], ["O", "4i", 0.4017, 0, 0.6262], ["O", "4i", 0.4258, 0, 0.1327], ["O", "8j", 0.1694, 0.2573, 0.1686]], "relaxed_in": "r²SCAN+U (U = 2.5 eV on Fe)", "starting_structure": "a guess, made by putting other elements into another crystal's structure, and relaxing or resizing it with learned potentials"}, "ground_state": {"method": "r²SCAN+U", "program": "dft", "energy_above_hull_meV_per_atom": 0, "magnetic_order": "antiferromagnetic"}, "notes_on_the_results": {"notes": ["Every transition is moved up by 0.71 eV, which makes the least direct gap 1.08 eV, as in HSE06. That is also its band gap.", "The transition across r²SCAN+U's least direct gap is weak: its Kane energy 2|p|²/m is 0.12 eV, as a mean over polarisations. That is summed over the 2 transitions within about 0.03 eV of the lowest. The first transition at that point whose mean Kane energy is 1 eV or more lies 2.97 eV higher.", "Some polarisation reaches 1 per μm at 1.08 eV, and at 1.63 eV all of them do, a spread of 0.55 eV. The first polarisation lies at 32° from a and the last along b, 90° apart.", "Up to 8 eV, the mean ε₂, smoothed by 0.1 eV, has 5 peaks, of which the lowest in energy and the most prominent are 1.2 at 1.2 eV, 7.0 at 2.0 eV, 6.3 at 3.0 eV and 5.0 at 5.1 eV.", "Light of 589 nm lies above the direct gap, so the index there is the real part of a complex one, which we haven't tested and which can change fast with the wavelength. The mean index doesn't rise from 656 nm to 486, where it is 3.58 and 2.82, so it has no Abbe number.", "Sunlight (AM1.5G) offers 44.6 mA/cm² above the band gap of 1.08 eV, of which a film 500 nm thick on a mirror, with no reflection at its front, absorbs 42.4. With only the radiative loss of a perfect absorber with that gap, a film's efficiency would be 30.7%. That is as uncertain as the absorption near the edge.", "The shift exceeds the gap that it corrects, so the strength of the absorption near the edge is uncertain. Where that absorption is strong, the index is uncertain too, even at long wavelengths. In a magnet one shift for all transitions is crude, and those within an ion's own shell, which colour many such crystals, are missing. If p, d or f levels of Ir form a band edge, spin–orbit coupling mixes them, which can brighten a weak or forbidden transition, though not one that parity forbids, and can shrink the spread between polarisations.", "HSE06 can hold up moments and open a false gap in a compound of a 4d or 5d metal that is really a metal, as many ruthenates and molybdates are.", "The remaining notes are on the crystal's structure and ground state.", "The crystal has moments on Ir, which has no U, and in our tests on such compounds the gap in r²SCAN+U was typically a third of HSE06's."]}, "run_times": {"this_property": ["HSE06 single point with band energies (60 atoms, 8 k-points, bands at 7 k-points, spin-polarised): 70 s on 32 vCPUs (AMD EPYC).", "r²SCAN+U single point with independent-particle optics (60 atoms, 60 k-points, 30-point k-mesh for the optics, 550 bands, k·p interpolation between the k-points, spin-polarised): 5.0 min on 16 vCPUs (AMD EPYC).", "r²SCAN+U single point with independent-particle optics (60 atoms, 60 k-points, 1 k-point for the optics, 188 empty bands, spin-polarised): 4.5 min on 16 vCPUs (AMD EPYC).", "Together these used 3.2 vCPU-hours."]}}